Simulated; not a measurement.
{"material": "amorphous SiO₂/largely crystalline HfO₂ with an oxide layer of 75% W and 25% Y", "family": "dipole layers between amorphous silica and largely crystalline hafnia", "design": {"dopant": "Y", "codopant": "W", "share": 75}, "added_cations_1e14_per_cm2": {"W": 5.44, "Y": 1.81}, "method": "Learned potentials made this structure. NEP89 quenched the two films, and PET-MAD relaxed them, and then, with every mass set to 25 u, melted the middle of the stack at 5000 K, held it at 3200 K for 4.5 ps, cooled it to 1400 K in 9 ps and then to 100 K, and relaxed it. r²SCAN at 500 eV (PAW, Γ point, dipole correction) then relaxed it for up to 12 steps, towards 0.12 eV/Å. Atoms tagged 0 stayed where the potentials put them, and those tagged 2 moved as one body. The undoped stacks' and crystalline oxides' values were calculated beforehand in the DFT code, with the same PAW files. A threshold shift is the vacuum step of a blank, which is the same stack with a layer of HfO₂, less this stack's.", "check_against_measurements": "This method missed its check: for six elements, differences between mean shifts were 0.32 V off, where 0.25 was allowed and predicting no change gives 0.44. That supports a large change's direction, and not its size. The other quantities are unchecked. No measured shift was compared for W. Measured with Y alone, in other stacks: −0.14 V for 0.1 nm of its oxide, and −0.22 V for 0.7 nm (Zheng et al., IEEE Transactions on Electron Devices, 2022).", "limits": "There is no silicon channel, gate metal or fixed charge, and the layer was put at the interface by hand. The potentials have no explicit long-range electrostatics. PET-MAD's energies favour large dipoles more than r²SCAN's do, so it probably exaggerates differences between layers. The slab's free faces can set its gap. The melt's height is fixed by an assumed volume for each oxide, which the added thickness mostly repeats.", "note": "This is one small glass. Its step scatters from glass to glass by 0.6 to 1.2 V, depending on the layer, so only the mean of many is a prediction. A state's shares are as the DFT code divides it among the atoms, and another division would give other shares.", "zero_of_the_shifts": "The blank only adds HfO₂ to HfO₂, which should shift nothing, yet its vacuum step lies 0.26 ± 0.05 V from that of the stack with no layer, for an unknown cause. So the zero of these shifts is unsure by about that much, and those from the blank were mostly more negative than the measured ones. This layer's mean shift is negative from the blank and positive from the stack with no layer, so the calculation doesn't show which way it moves a threshold.", "threshold_shift_of_all_cells_V": {"mean": -0.235, "standard_error": 0.076, "cells": 127, "mean_from_the_stack_with_no_layer": 0.027}, "left_out_of_the_mean_because": "the gap was under 0.2 eV", "r2SCAN": {"vacuum_step_hafnia_less_silica_eV": -2.686, "slab_gap_eV": 0.03, "highest_filled_state_shares": {"O": 0.95, "Si": 0.05, "Hf": 0.0, "W": 0.0, "Y": 0.0}, "lowest_empty_state_shares": {"O": 0.36, "Si": 0.0, "Hf": 0.07, "W": 0.57, "Y": 0.0}, "threshold_shift_V": 0.3, "largest_force_left_eV_per_angstrom": 0.099, "dopants": {"W": {"effective_coordination_number": 4.7, "oxygen_bond_angstrom": 1.852, "share_of_its_oxygens_on_Si": 0.04, "share_of_its_oxygens_on_Hf": 0.71}, "Y": {"effective_coordination_number": 4.32, "oxygen_bond_angstrom": 2.237, "share_of_its_oxygens_on_Si": 0.78, "share_of_its_oxygens_on_Hf": 0.11}}, "Si_O_Si_bridges": 44, "oxygens_on_one_Si": 8, "O_O_bonds": 0}, "structure_from_the_learned_potentials": {"cell_angstrom": [10.5, 10.5, 30.0], "elements": "O Si Si Si O O O Si O O O Si Si O Si O Si Si Si O Si O O Si O O O Si Si O O O O O Si O O Si O O Si O O O O Si O O Si O O O O Si O Si O O O Si Si O O Si O O O O O O O O Hf O O Hf O O O O Hf O O Hf Hf O Hf O O O Hf O Hf O O O O O Hf O Hf O O O Hf O O Hf O O Hf Hf O O Hf O O O O Hf Hf O O O O Hf O Hf O O Hf O O O Hf O O O Hf O Hf O O Hf O O O W O W O Y Y O W O O O O O O O O W O W O O O O W O O", "tags": "11100011111001000110111001011001110001011000001100101011000001110010000121212211121221122211111221212111221211112122221122111122221211222222112111111111111111111111111111111", "positions_angstrom": [[0.573, 4.172, 12.592], [5.443, 3.171, 10.612], [7.467, 8.248, 9.915], [1.159, 3.825, 5.837], [6.919, 7.622, 5.852], [6.469, 1.469, 6.074], [10.335, 4.253, 9.86], [9.95, 4.237, 11.455], [1.09, 8.659, 17.451], [7.868, 0.774, 11.114], [4.049, 9.004, 11.099], [8.874, 3.632, 6.162], [10.361, 4.846, 8.337], [3.29, 8.976, 13.654], [3.841, 4.795, 5.64], [1.033, 4.197, 7.423], [7.846, 0.888, 6.751], [6.978, 0.577, 9.774], [3.324, 10.024, 10.071], [4.77, 3.497, 5.242], [7.19, 5.593, 11.458], [10.171, 0.908, 10.041], [3.394, 5.165, 16.829], [8.081, 8.376, 6.736], [1.217, 0.791, 8.073], [8.797, 5.38, 11.675], [1.856, 8.238, 7.254], [4.54, 9.23, 12.644], [0.579, 10.42, 9.2], [8.982, 2.022, 6.456], [10.392, 9.069, 8.706], [6.653, 4.203, 10.808], [6.853, 6.863, 10.524], [6.464, 5.776, 12.911], [2.26, 1.358, 6.971], [3.602, 4.779, 7.24], [3.718, 9.927, 8.464], [9.364, 1.199, 11.41], [2.317, 4.683, 5.048], [5.876, 1.755, 9.911], [2.624, 7.455, 13.824], [7.567, 8.204, 8.296], [1.594, 2.268, 5.822], [10.159, 4.002, 5.21], [4.715, 6.122, 5.319], [6.066, 3.047, 6.125], [3.958, 6.487, 13.604], [6.448, 9.563, 10.031], [0.318, 7.854, 7.73], [0.245, 6.421, 8.503], [1.684, 9.713, 10.235], [8.157, 9.908, 6.195], [2.851, 1.715, 13.556], [4.162, 3.597, 8.182], [9.275, 2.755, 11.818], [5.559, 6.804, 13.761], [7.372, 3.883, 5.6], [3.384, 2.216, 7.783], [7.768, 0.681, 8.337], [3.17, 9.232, 7.088], [5.41, 7.195, 6.329], [4.222, 3.83, 9.762], [8.821, 8.494, 10.796], [3.883, 1.514, 12.292], [5.585, 6.609, 7.844], [2.811, 0.039, 6.194], [3.358, 0.981, 10.837], [9.612, 7.793, 6.609], [8.996, 4.578, 7.485], [4.389, 8.449, 6.397], [5.712, 3.369, 7.696], [5.769, 8.292, 13.078], [4.182, 10.492, 24.523], [9.996, 7.021, 19.396], [5.654, 10.493, 23.138], [3.311, 0.012, 20.841], [2.889, 8.749, 24.895], [8.174, 6.991, 22.944], [3.962, 8.472, 17.632], [7.086, 8.64, 21.326], [0.621, 1.694, 19.519], [8.178, 3.492, 22.945], [2.136, 3.447, 19.022], [4.182, 3.492, 24.526], [6.766, 5.245, 23.43], [7.168, 3.621, 19.605], [0.512, 5.307, 19.653], [5.649, 6.993, 23.136], [0.083, 1.742, 24.946], [0.082, 8.744, 24.949], [3.981, 1.164, 15.247], [4.378, 5.222, 21.2], [8.641, 3.351, 20.87], [7.325, 6.442, 19.134], [1.08, 5.362, 17.617], [2.929, 10.493, 22.938], [5.33, 8.741, 24.951], [7.129, 4.56, 15.694], [9.434, 3.492, 24.526], [4.352, 8.864, 20.762], [1.516, 5.247, 23.424], [1.787, 1.894, 21.227], [9.456, 5.236, 21.086], [8.732, 2.387, 15.033], [1.519, 1.744, 23.423], [0.398, 6.996, 23.133], [1.034, 1.819, 17.447], [6.769, 1.742, 23.431], [1.803, 8.706, 21.303], [10.098, 3.494, 19.4], [2.381, 6.99, 17.245], [8.408, 7.038, 20.781], [5.654, 3.493, 23.139], [6.822, 10.468, 19.12], [1.518, 8.745, 23.422], [0.403, 10.494, 23.132], [0.081, 5.244, 24.949], [5.327, 5.244, 24.952], [6.804, 2.208, 17.415], [3.242, 3.513, 20.837], [9.432, 6.993, 24.526], [8.18, 10.486, 22.946], [1.789, 5.139, 21.219], [9.523, 8.97, 20.778], [5.348, 10.388, 16.263], [8.052, 10.335, 20.794], [2.927, 3.495, 22.942], [9.437, 10.49, 24.525], [8.14, 5.245, 24.9], [8.143, 1.745, 24.901], [0.634, 8.757, 19.582], [2.887, 5.249, 24.895], [4.736, 6.655, 19.328], [3.552, 2.543, 16.579], [6.768, 8.743, 23.429], [2.922, 7.002, 22.94], [0.402, 3.495, 23.134], [2.89, 1.746, 24.894], [4.179, 6.995, 24.524], [5.331, 1.742, 24.952], [5.925, 1.919, 19.49], [1.921, 10.485, 19.423], [8.14, 8.742, 24.902], [3.4, 7.134, 20.881], [4.774, 2.824, 12.056], [4.747, 3.672, 19.35], [1.401, 7.434, 12.787], [2.246, 3.797, 17.055], [2.056, 7.069, 19.342], [5.812, 5.259, 19.742], [8.626, 6.381, 16.77], [0.103, 8.809, 11.851], [0.24, 2.47, 13.917], [10.188, 10.467, 18.506], [0.868, 0.013, 16.915], [2.148, 7.274, 15.342], [4.451, 0.431, 18.8], [2.54, 0.071, 16.131], [4.393, 1.764, 20.945], [6.627, 8.273, 17.534], [5.985, 5.111, 17.752], [5.74, 2.196, 14.817], [1.299, 3.606, 15.562], [5.328, 9.596, 17.845], [9.496, 1.437, 20.725], [7.15, 2.818, 15.769], [10.395, 0.137, 15.5], [6.036, 6.878, 15.326], [7.025, 1.679, 21.236], [6.878, 5.49, 21.306], [6.941, 6.469, 16.969], [4.852, 0.316, 12.923], [10.189, 0.443, 12.584]]}, "structure_after_r2SCAN": {"cell_angstrom": [10.5, 10.5, 30.0], "elements": "O Si Si Si O O O Si O O O Si Si O Si O Si Si Si O Si O O Si O O O Si Si O O O O O Si O O Si O O Si O O O O Si O O Si O O O O Si O Si O O O Si Si O O Si O O O O O O O O Hf O O Hf O O O O Hf O O Hf Hf O Hf O O O Hf O Hf O O O O O Hf O Hf O O O Hf O O Hf O O Hf Hf O O Hf O O O O Hf Hf O O O O Hf O Hf O O Hf O O O Hf O O O Hf O Hf O O Hf O O O W O W O Y Y O W O O O O O O O O W O W O O O O W O O", "tags": "11100011111001000110111001011001110001011000001100101011000001110010000121212211121221122211111221212111221211112122221122111122221211222222112111111111111111111111111111111", "positions_angstrom": [[0.592, 4.168, 12.524], [5.444, 3.154, 10.565], [7.414, 8.237, 9.888], [1.159, 3.825, 5.837], [6.919, 7.622, 5.852], [6.469, 1.469, 6.074], [10.356, 4.221, 9.833], [9.954, 4.233, 11.408], [1.07, 8.535, 17.21], [7.808, 0.796, 11.099], [4.017, 8.993, 11.042], [8.874, 3.632, 6.162], [10.361, 4.846, 8.337], [3.27, 8.908, 13.567], [3.841, 4.795, 5.64], [1.033, 4.197, 7.423], [7.846, 0.888, 6.751], [6.943, 0.562, 9.743], [3.289, 10.023, 10.038], [4.77, 3.497, 5.242], [7.198, 5.555, 11.365], [10.106, 0.922, 9.972], [3.421, 5.075, 16.616], [8.081, 8.376, 6.736], [1.217, 0.791, 8.073], [8.803, 5.371, 11.606], [1.856, 8.238, 7.254], [4.52, 9.199, 12.569], [0.554, 10.432, 9.184], [8.982, 2.022, 6.456], [10.392, 9.069, 8.706], [6.686, 4.15, 10.733], [6.829, 6.837, 10.477], [6.474, 5.727, 12.814], [2.26, 1.358, 6.971], [3.602, 4.779, 7.24], [3.718, 9.927, 8.464], [9.316, 1.192, 11.348], [2.317, 4.683, 5.048], [5.832, 1.731, 9.864], [2.606, 7.374, 13.608], [7.567, 8.204, 8.296], [1.594, 2.268, 5.822], [10.159, 4.002, 5.21], [4.715, 6.122, 5.319], [6.066, 3.047, 6.125], [3.95, 6.434, 13.389], [6.405, 9.557, 10.014], [0.318, 7.854, 7.73], [0.245, 6.421, 8.503], [1.653, 9.75, 10.238], [8.157, 9.908, 6.195], [2.814, 1.685, 13.447], [4.162, 3.597, 8.182], [9.285, 2.746, 11.775], [5.536, 6.759, 13.603], [7.372, 3.883, 5.6], [3.384, 2.216, 7.783], [7.768, 0.681, 8.337], [3.17, 9.232, 7.088], [5.41, 7.195, 6.329], [4.21, 3.833, 9.762], [8.75, 8.504, 10.787], [3.872, 1.514, 12.208], [5.585, 6.609, 7.844], [2.811, 0.039, 6.194], [3.35, 0.99, 10.769], [9.612, 7.793, 6.609], [8.996, 4.578, 7.485], [4.389, 8.449, 6.397], [5.712, 3.369, 7.696], [5.763, 8.273, 12.987], [4.171, 10.371, 24.238], [9.989, 6.902, 19.131], [5.643, 10.372, 22.853], [3.295, -0.088, 20.542], [2.878, 8.629, 24.61], [8.163, 6.871, 22.659], [3.948, 8.344, 17.357], [7.079, 8.525, 21.041], [0.594, 1.58, 19.242], [8.166, 3.372, 22.66], [2.104, 3.322, 18.794], [4.171, 3.372, 24.241], [6.755, 5.125, 23.144], [7.151, 3.501, 19.345], [0.498, 5.182, 19.388], [5.638, 6.873, 22.851], [0.072, 1.622, 24.661], [0.071, 8.623, 24.663], [4.012, 1.054, 15.069], [4.367, 5.101, 20.924], [8.625, 3.241, 20.592], [7.338, 6.299, 18.868], [1.072, 5.243, 17.371], [2.917, 10.373, 22.652], [5.319, 8.621, 24.666], [7.175, 4.489, 15.497], [9.423, 3.372, 24.241], [4.333, 8.758, 20.5], [1.504, 5.126, 23.139], [1.775, 1.755, 20.953], [9.451, 5.121, 20.818], [8.754, 2.28, 14.849], [1.508, 1.624, 23.138], [0.387, 6.875, 22.848], [0.987, 1.706, 17.176], [6.758, 1.622, 23.146], [1.793, 8.597, 21.02], [10.065, 3.377, 19.125], [2.372, 6.856, 16.98], [8.406, 6.927, 20.502], [5.643, 3.373, 22.854], [6.816, 10.369, 18.86], [1.507, 8.624, 23.136], [0.392, 10.374, 22.847], [0.069, 5.124, 24.664], [5.316, 5.123, 24.667], [6.851, 2.108, 17.197], [3.232, 3.389, 20.561], [9.421, 6.873, 24.24], [8.169, 10.366, 22.66], [1.781, 5.025, 20.955], [9.509, 8.847, 20.507], [5.365, 10.26, 16.026], [8.052, 10.224, 20.513], [2.915, 3.374, 22.657], [9.426, 10.37, 24.24], [8.129, 5.125, 24.614], [8.132, 1.624, 24.615], [0.616, 8.639, 19.309], [2.875, 5.128, 24.61], [4.76, 6.585, 19.08], [3.57, 2.42, 16.415], [6.756, 8.623, 23.144], [2.911, 6.882, 22.654], [0.39, 3.375, 22.848], [2.879, 1.625, 24.609], [4.168, 6.874, 24.239], [5.319, 1.622, 24.666], [5.92, 1.802, 19.216], [1.912, 10.373, 19.119], [8.129, 8.622, 24.617], [3.39, 7.024, 20.603], [4.793, 2.805, 12.02], [4.724, 3.556, 19.07], [1.424, 7.372, 12.534], [2.27, 3.698, 16.826], [2.052, 6.948, 19.082], [5.787, 5.14, 19.468], [8.64, 6.336, 16.485], [0.038, 8.775, 11.801], [0.273, 2.406, 13.738], [10.164, 10.35, 18.268], [0.878, -0.117, 16.674], [2.078, 7.129, 15.097], [4.441, 0.318, 18.538], [2.556, -0.031, 15.945], [4.383, 1.653, 20.682], [6.654, 8.168, 17.322], [5.976, 4.992, 17.507], [5.748, 2.135, 14.637], [1.355, 3.53, 15.332], [5.32, 9.453, 17.61], [9.483, 1.327, 20.465], [7.176, 2.742, 15.559], [10.415, -0.045, 15.254], [5.972, 6.796, 15.175], [7.014, 1.559, 20.964], [6.87, 5.36, 21.03], [6.961, 6.367, 16.747], [4.809, 0.29, 12.873], [10.173, 0.428, 12.491]]}, "run_times": ["melt and quench of 2 cells with the learned potential PET-MAD, 64 runs (173 atoms): 2,105 to 6,368 s each on 4 vCPUs (AMD EPYC, Intel Xeon).", "r²SCAN relaxation, 128 runs (173 atoms): 142 to 796 s each on 16 vCPUs (AMD EPYC, Intel Xeon).", "HSE06 single point, 4 runs (173 atoms): 520 to 941 s each on 16 vCPUs (AMD EPYC, Intel Xeon)."]}